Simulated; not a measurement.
{"formula": "ThZrN2Te", "space_group": "P2_1/m", "property": "Bader charges", "method": {"name": "r²SCAN, with Bader's analysis of the density", "program": "our DFT code", "known_error": "In our tests on over 100 crystals, our DFT code's and VASP's mean charges of an element differed by 0.01 e in the median, and by about 0.3 e at most, in perchlorates, where our DFT code's match a calculation with all the electrons."}, "notes": ["A Bader charge is not an oxidation state: in a salt it's usually smaller, and in an alloy it also counts how the atoms share the space.", "Our own script averages the atoms' charges, and gives any maximum of the density on a bond between two like atoms of a non-metal or metalloid to those atoms.", "The values leave out spin–orbit coupling.", "The remaining notes are on the crystal's structure and ground state.", "The gap in r²SCAN is typically 20 to 30% too narrow, by our tests."], "structure": {"cell": {"a": 7.006, "b": 4.138, "c": 7.777, "beta": 110.31}, "sites": [["Th", "2e", 0.176, 0.25, 0.4299], ["Zr", "2e", 0.1317, 0.25, 0.9205], ["N", "2e", 0.9855, 0.25, 0.6298], ["N", "2e", 0.9818, 0.25, 0.1095], ["Te", "2e", 0.5329, 0.25, 0.2356]], "relaxed_in": "r²SCAN", "starting_structure": "a calculated one from the Alexandria database"}, "values": {"mean_charges_e": {"Th": 2.37, "Zr": 2.27, "N": -1.72, "Te": -1.21}, "mean_basin_volumes_Å3": {"Th": 20.6, "Zr": 13.0, "N": 14.7, "Te": 42.8}}, "ground_state": {"method": "r²SCAN", "program": "our DFT code", "energy_above_hull_meV_per_atom": 14, "magnetic_order": "none"}, "run_times": {"this_property": ["Our DFT code, r²SCAN single point with Bader charges (10 atoms, 180 k-points): 73 s on 4 vCPUs (Intel Xeon)."]}}